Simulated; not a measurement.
{"formula": "Mg3CdTe4", "space_group": "P-43m", "property": "a dopant's or impurity's charge states, levels and formation energy", "of": {"defect": "Sn on Mg's site"}, "series": ["Guests on Mg's site in Mg3CdTe4 (P-43m)", "Sn on Mg's site in different crystals"], "results": {"r²SCAN+rVV10": {"method": {"name": "r²SCAN+rVV10 supercell at one k-point, searched from several starting structures in PBEsol, corrected for its size, and set against HSE06's band edges, with the energies of the states that are stable or nearly so from a larger supercell of 96 atoms", "program": "VASP 6.6.1 for the supercells and the alignment of the band edges, and our DFT code for the host's permittivities, gap in HSE06 and competing phases, with our own scripts for the search, the relaxations and the size correction", "known_error": "As it's run here, against 16 measured levels of s and p elements on a site (12 in Si or Ge), this method was 0.09 eV off on average, or 7% of the gap (34% at worst), where guessing mid-gap is 31% off. That passed our mark. It gave no value for 2 more. The tests of the method as it's run here weren't blind: the calculation, and our rules for which values count, were refined after results on those cases had been seen, though nothing was fitted to them. Formation energies were checked only for 8 interstitial 3d metals in Si, and were 0.43 eV (16%) from measured ones on average, and mostly too low.", "formation_energies": "They are VASP's, all lowered by 0.01 eV, which is our DFT code's difference from it on single points at a charge of 0, each with its own elements. That is because VASP's PAW files here are lighter."}, "values": {"host_band_gap_in_HSE06_eV": 2.75, "stable_charges": [2, 1, 0], "transition_levels": [{"charges": "+2/+1", "above_valence_band_eV": 0.86, "below_conduction_band_eV": 1.89}, {"charges": "+1/0", "above_valence_band_eV": 1.34, "below_conduction_band_eV": 1.42}], "formation_energy_with_fermi_level_at_valence_band_top_eV": {"+2": -1.11, "+1": -0.25, "0": 1.08, "-1": 3.99, "-2": 6.84}, "formation_energy_with_fermi_level_in_mid_gap_eV": 1.08, "growth_for_these_energies": {"favours_the_defect": "most", "chemical_potentials_from_elements_at_0_K_eV": {"Sn": 0.0, "Mg": -1.49}, "in_equilibrium_with": ["solid SnTe from the Materials Project", "solid MgTe from the Materials Project"]}, "unpaired_electrons": {"+2": 0, "+1": 1, "0": 0}}, "bader_charges": {"method": "Bader's partition of r²SCAN+rVV10's density in our DFT code, on VASP's structures and spins, in units of e. They are usually much smaller than formal charges.", "by_the_cell's_charge": {"+2": {"guest": 0.88, "atom_that_it_replaces": 1.6, "nearest_neighbours": [{"element": "Te", "count": 4, "mean_charge": -0.88, "in_the_perfect_crystal": -1.36}]}, "+1": {"guest": 0.77, "atom_that_it_replaces": 1.6, "nearest_neighbours": [{"element": "Te", "count": 4, "mean_charge": -1.0, "in_the_perfect_crystal": -1.36}]}, "0": {"guest": 0.71, "atom_that_it_replaces": 1.6, "nearest_neighbours": [{"element": "Te", "count": 4, "mean_charge": -1.14, "in_the_perfect_crystal": -1.36}]}}}, "second_code": {"method": "Our DFT code repeated the stable states in r²SCAN+rVV10 as single points on VASP's structures and spins, with its own PAW files and its own energies of the elements. It then searched each for a lower electronic state, with the spin free and the atoms held. The structures, the band edges, any change in a larger supercell and any hydrogen-like estimate are taken from the first calculation, so those aren't checked.", "levels_above_valence_band": {"(+2/+1)": {"VASP_eV": 0.86, "dft_eV": 0.88, "difference_as_percent_of_the_gap": 0.8}, "(+1/0)": {"VASP_eV": 1.34, "dft_eV": 1.35, "difference_as_percent_of_the_gap": 0.4}}, "formation_energy_from_the_elements_in_mid_gap": {"VASP_eV": 2.58, "dft_eV": 2.58, "difference_as_percent": -0.3}, "search_by_charge": {"+2": "It found no state more than 0.05 eV lower.", "+1": "It found no state more than 0.05 eV lower.", "0": "It found no state more than 0.05 eV lower."}}, "g0w0": {"method": "Our DFT code ran G₀W₀ from r²SCAN, without spin–orbit coupling, on the host's own cell, with a k-mesh of 3×3×3, and on the defect's closed shells, with the supercell's 48 sites and one k-point. A closed shell's quasiparticle gives the level with the atoms held, and our own code corrects that for the cell's size, taking its charge as a point. VASP's energy of the relaxation that follows is added where an electron leaves, and subtracted where one arrives. A level that takes several electrons at once is the mean of its steps. These levels weren't converged in the cell's size or checked against measurements, and a d or f level can depend strongly on the functional from which G₀W₀ starts.", "host's_gap_eV": 3.29, "levels": {"(+2/+1)": {"r²SCAN+rVV10's_level_as_percent_of_HSE06's_gap": 31, "G₀W₀'s_level_above_its_valence_band_eV": 1.14, "as_percent_of_its_gap": 35, "steps": [{"from_charge": 2, "to_charge": 1, "G₀W₀'s_level_with_the_atoms_held_eV": 1.53, "r²SCAN+rVV10's_relaxation_energy_eV": 0.39, "change_in_a_larger_supercell_eV": 0.01}]}, "(+1/0)": {"r²SCAN+rVV10's_level_as_percent_of_HSE06's_gap": 49, "G₀W₀'s_level_above_its_valence_band_eV": 1.53, "as_percent_of_its_gap": 46, "steps": [{"from_charge": 0, "to_charge": 1, "G₀W₀'s_level_with_the_atoms_held_eV": 1.24, "r²SCAN+rVV10's_relaxation_energy_eV": 0.27, "change_in_a_larger_supercell_eV": 0.01}]}}}}, "HSE06": {"method": {"name": "HSE06 supercell at one k-point, with the atoms relaxed from where r²SCAN+rVV10 left them after a search in PBEsol, and corrected for its size, with r²SCAN+rVV10's changes of energy in a larger supercell of 96 atoms", "program": "Our DFT code, after the semilocal runs in VASP 6.6.1, with our own scripts for the search, the relaxations and the size correction", "known_error": "As it's run here, against 18 measured levels of s and p elements on a site (13 in Si or Ge), this method was 0.08 eV off on average, or 9% of the gap (36% at worst), and mostly too high, where guessing mid-gap is 32% off. That passed our mark. The tests of the method as it's run here weren't blind: the calculation, and our rules for which values count, were refined after results on those cases had been seen, though nothing was fitted to them."}, "values": {"host_band_gap_eV": 2.75, "stable_charges": [2, 1, 0], "transition_levels": [{"charges": "+2/+1", "above_valence_band_eV": 0.92, "below_conduction_band_eV": 1.83}, {"charges": "+1/0", "above_valence_band_eV": 1.28, "below_conduction_band_eV": 1.47}], "capture_of_a_carrier": {"charge_before": 1, "captures": "electron", "zero_phonon_line_eV": 1.47, "relaxation_energy_eV": 0.36, "mean_phonon_energy_meV": 19, "huang_rhys_factor": 18.3, "classical_barrier_to_nonradiative_capture_eV": 0.87, "emission_peak_if_radiative_eV": 1.11, "emission_width_at_300_K_eV": 0.33}}}, "DD-RSH-CAM": {"method": {"name": "DD-RSH-CAM supercell at one k-point, with the atoms relaxed from where r²SCAN+rVV10 left them after a search in PBEsol, and corrected for its size, with r²SCAN+rVV10's changes of energy in a larger supercell of 96 atoms", "program": "Our DFT code, after the semilocal runs in VASP 6.6.1, with our own scripts for the search, the relaxations and the size correction", "known_error": "As it's run here, against 16 measured levels of s and p elements on a site (13 in Si or Ge), this method was 0.10 eV off on average, or 10% of the gap (42% at worst), and mostly too high, where guessing mid-gap is 31% off. That passed our mark. It gave no value for 2 more. The tests of the method as it's run here weren't blind: the calculation, and our rules for which values count, were refined after results on those cases had been seen, though nothing was fitted to them."}, "values": {"host_band_gap_eV": 3.36, "stable_charges": [2, 1, 0, -1, -2], "transition_levels": [{"charges": "+2/+1", "above_valence_band_eV": 1.28, "below_conduction_band_eV": 2.08}, {"charges": "+1/0", "above_valence_band_eV": 1.62, "below_conduction_band_eV": 1.73}, {"charges": "0/-1", "above_valence_band_eV": 3.26, "below_conduction_band_eV": 0.1}, {"charges": "-1/-2", "above_valence_band_eV": 3.26, "below_conduction_band_eV": 0.09}], "capture_of_a_carrier": {"charge_before": 1, "captures": "electron", "zero_phonon_line_eV": 1.73, "relaxation_energy_eV": 0.38, "mean_phonon_energy_meV": 19, "huang_rhys_factor": 19.4, "classical_barrier_to_nonradiative_capture_eV": 1.22, "emission_peak_if_radiative_eV": 1.36, "emission_width_at_300_K_eV": 0.34}}}}, "formation_energy_from_the_elements_in_mid_gap": {"about": "The guest comes from its element at 0 K, and any atom that it replaces returns to its own, so no compound limits their chemical potentials. The Fermi level is in the middle of HSE06's gap, and each method has its own lowest charge there. The elements have r²SCAN's structures and magnetic orders in each method, but for weak moments and moves worth under 0.05 eV, and any change that r²SCAN found in a larger supercell is added in each. Unless it's noted otherwise, the r²SCAN and rev-vdW-DF2 values are VASP's, shifted by our DFT code's difference from it on single points in r²SCAN. The HSE06 value comes from the same code and supercells as its levels, with no dispersion forces. The rev-vdW-DF2 value comes from single points in VASP on r²SCAN's structures and spins, at each charge within 0.5 eV of the lowest in r²SCAN. HSE06's and rev-vdW-DF2's formation energies haven't been checked against measurements.", "r²SCAN+rVV10": {"program": "VASP, shifted towards our DFT code", "charge": 0, "energy_eV": 2.58}, "HSE06": {"program": "our DFT code", "charge": 0, "energy_eV": 2.55, "by_charge_with_fermi_level_at_valence_band_top_eV": {"+2": 0.34, "+1": 1.27, "0": 2.55}}, "rev-vdW-DF2": {"program": "VASP, shifted towards our DFT code", "charge": 0, "energy_eV": 2.22}, "agreement": {"on_the_sign": "they agree", "spread_eV": 0.36, "spread_as_percent_of_the_mean_size": 15}}, "explaining_quantities": {"about": "These are for the first supercell, and the charges that came out stable, except those whose energy is only an estimate. Each functional relaxes from the last one's structure, and stops once it's predicted to gain under 8 meV more (16 in r²SCAN, after its first step), so distances may be a few hundredths of an Å off its own minimum, or still the last one's. One k-point can split bonds that should be equal, by as much as 6% for a soft centre in a narrow gap, and so a splitting of that size doesn't show a real distortion. A guest's move off its site may be false too. Orbitals are Kohn–Sham ones at the supercell's one k-point, which misses the band edges, and count from that functional's own valence-band top with no correction for the cell's charge, so they aren't transition levels. The nearest atoms needn't all be bonded.", "host_band_edges_on_r²SCAN+rVV10's_structure_with_the_mean_potentials_aligned": {"r²SCAN+rVV10": {"valence_band_top_eV": 0.0, "conduction_band_bottom_eV": 2.4}, "HSE06": {"valence_band_top_eV": -0.29, "conduction_band_bottom_eV": 2.46}}, "host_static_permittivity_in_r²SCAN_principal_values": [7.9, 7.9, 7.9], "r²SCAN+rVV10": {"moments_and_shares": "within VASP's atomic spheres", "nearest_atoms_of_the_replaced_atom_Å": {"Te": [2.79, 2.78, 2.79, 2.79]}, "by_charge": {"+2": {"no_atom_moved_in_this_functional": true, "nearest_atoms_Å": {"Te": [2.8, 2.8, 2.8, 2.8]}, "guest_off_its_site_Å": 0.01, "largest_move_of_a_host_atom_Å": 0.14, "the_cell's_moment_μB": 0, "highest_filled_orbital": {"eV": -0.4, "percent_on_the_guest": 0}, "lowest_empty_orbital": {"eV": 1.21, "percent_on_the_guest": 31}}, "+1": {"no_atom_moved_in_this_functional": true, "nearest_atoms_Å": {"Te": [2.92, 2.92, 2.92, 2.92]}, "guest_off_its_site_Å": 0.03, "largest_move_of_a_host_atom_Å": 0.17, "the_cell's_moment_μB": 1, "moment_on_the_guest_μB": 0.14, "highest_filled_orbital": {"eV": 0.93, "percent_on_the_guest": 28}, "lowest_empty_orbital": {"eV": 1.35, "percent_on_the_guest": 29}}, "0": {"no_atom_moved_in_this_functional": true, "nearest_atoms_Å": {"Te": [3.03, 3.03, 3.04, 3.04]}, "guest_off_its_site_Å": 0.04, "largest_move_of_a_host_atom_Å": 0.29, "the_cell's_moment_μB": 0, "highest_filled_orbital": {"eV": 1.13, "percent_on_the_guest": 26}, "lowest_empty_orbital": {"eV": 3.04, "percent_on_the_guest": 18}}}}, "HSE06": {"moments_and_shares": "Hirshfeld's and Voronoi's, in our DFT code", "nearest_atoms_of_the_replaced_atom_Å": {"Te": [2.79, 2.78, 2.79, 2.79]}, "by_charge": {"+2": {"nearest_atoms_Å": {"Te": [2.77, 2.77, 2.78, 2.78]}, "guest_off_its_site_Å": 0.01, "largest_move_of_a_host_atom_Å": 0.15, "the_cell's_moment_μB": 0, "highest_filled_orbital": {"eV": -0.41, "percent_on_the_guest": 0}, "lowest_empty_orbital": {"eV": 1.78, "percent_on_the_guest": 20}}, "+1": {"no_atom_moved_in_this_functional": true, "nearest_atoms_Å": {"Te": [2.92, 2.92, 2.92, 2.92]}, "guest_off_its_site_Å": 0.03, "largest_move_of_a_host_atom_Å": 0.17, "the_cell's_moment_μB": 1, "moment_on_the_guest_μB": 0.15, "highest_filled_orbital": {"eV": 1.04, "percent_on_the_guest": 18}, "lowest_empty_orbital": {"eV": 1.73, "percent_on_the_guest": 19}}, "0": {"nearest_atoms_Å": {"Te": [3.05, 3.05, 3.06, 3.07]}, "guest_off_its_site_Å": 0.04, "largest_move_of_a_host_atom_Å": 0.31, "the_cell's_moment_μB": 0, "highest_filled_orbital": {"eV": 1.14, "percent_on_the_guest": 16}, "lowest_empty_orbital": {"eV": 3.48, "percent_on_the_guest": 21}}}}, "DD-RSH-CAM": {"moments_and_shares": "Hirshfeld's and Voronoi's, in our DFT code", "nearest_atoms_of_the_replaced_atom_Å": {"Te": [2.78, 2.78, 2.78, 2.78]}, "by_charge": {"+2": {"nearest_atoms_Å": {"Te": [2.76, 2.76, 2.77, 2.77]}, "guest_off_its_site_Å": 0.01, "largest_move_of_a_host_atom_Å": 0.15, "the_cell's_moment_μB": 0, "highest_filled_orbital": {"eV": -0.42, "percent_on_the_guest": 0}, "lowest_empty_orbital": {"eV": 2.4, "percent_on_the_guest": 20}}, "+1": {"no_atom_moved_in_this_functional": true, "nearest_atoms_Å": {"Te": [2.92, 2.92, 2.92, 2.92]}, "guest_off_its_site_Å": 0.03, "largest_move_of_a_host_atom_Å": 0.17, "the_cell's_moment_μB": 1, "moment_on_the_guest_μB": 0.15, "highest_filled_orbital": {"eV": 1.14, "percent_on_the_guest": 19}, "lowest_empty_orbital": {"eV": 2.31, "percent_on_the_guest": 19}}, "0": {"nearest_atoms_Å": {"Te": [3.06, 3.06, 3.07, 3.08]}, "guest_off_its_site_Å": 0.04, "largest_move_of_a_host_atom_Å": 0.33, "the_cell's_moment_μB": 0, "highest_filled_orbital": {"eV": 1.23, "percent_on_the_guest": 17}, "lowest_empty_orbital": {"eV": 4.05, "percent_on_the_guest": 27}}, "-1": {"nearest_atoms_Å": {"Te": [3.02, 3.02, 3.06, 3.66], "Mg": [3.58, 3.63], "Cd": [3.73]}, "guest_off_its_site_Å": 1.14, "largest_move_of_a_host_atom_Å": 0.43, "the_cell's_moment_μB": 1, "moment_on_the_guest_μB": 0.53, "highest_filled_orbital": {"eV": 2.29, "percent_on_the_guest": 46}, "lowest_empty_orbital": {"eV": 3.92, "percent_on_the_guest": 39}}, "-2": {"nearest_atoms_Å": {"Cd": [2.83], "Te": [3.05, 3.06, 3.15, 3.51]}, "guest_off_its_site_Å": 0.7, "largest_move_of_a_host_atom_Å": 1.58, "the_cell's_moment_μB": 0, "highest_filled_orbital": {"eV": 1.89, "percent_on_the_guest": 26}, "lowest_empty_orbital": {"eV": 4.24, "percent_on_the_guest": 3}}}}}, "structure": {"host": {"relaxed_in": "r²SCAN+rVV10", "relaxed_by": "our DFT code", "cell": {"a": 6.458}, "sites": [["Mg", "3c", 0, 0.5, 0.5], ["Cd", "1a", 0, 0, 0], ["Te", "4e", 0.2529, 0.2529, 0.2529]], "starting_structure": "an ordered model of a disordered alloy, made by putting other elements into a structure from the Materials Project or the Crystallography Open Database and relaxing it with the learned potential PET-OMat"}, "defect_in_r²SCAN+rVV10": {"supercell_vectors_Å": [[6.458, -6.458, 6.458], [6.458, -6.458, -6.458], [6.458, 12.917, 0.0]], "the_16_nearest_atoms_from_the_guest_by_charge_Å": {"+2": [["Te", -1.62, -1.61, 1.61], ["Te", 1.61, -1.62, -1.61], ["Te", 1.62, 1.61, 1.61], ["Te", -1.62, 1.62, -1.6], ["Mg", -3.26, -0.09, -3.24], ["Mg", 3.26, 0.09, -3.25], ["Mg", 3.25, -3.27, 0.09], ["Mg", -3.28, 3.27, 0.08], ["Mg", 3.28, -0.06, 3.27], ["Mg", -3.28, -3.27, -0.08], ["Mg", 3.28, 3.27, -0.08], ["Mg", -3.29, 0.06, 3.27], ["Cd", 0.11, 3.29, -3.27], ["Cd", -0.12, -3.3, -3.27], ["Cd", -0.08, 3.29, 3.28], ["Cd", 0.06, -3.31, 3.28]], "+1": [["Te", -1.71, -1.69, 1.65], ["Te", 1.71, 1.67, 1.68], ["Te", 1.67, -1.7, -1.69], ["Te", -1.71, 1.66, -1.69], ["Mg", 3.24, 0.02, -3.27], ["Mg", 3.24, -3.28, 0.03], ["Mg", 3.27, 3.26, -0.05], ["Mg", -3.3, 3.24, 0.03], ["Mg", 3.27, -0.05, 3.27], ["Mg", -3.28, -0.07, -3.26], ["Cd", -0.06, 3.27, 3.27], ["Mg", -3.29, 0.0, 3.25], ["Cd", 0.05, 3.26, -3.29], ["Cd", 0.02, -3.32, 3.26], ["Mg", -3.29, -3.29, -0.05], ["Cd", -0.08, -3.31, -3.29]], "0": [["Te", -1.73, 1.73, -1.78], ["Te", 1.76, -1.69, -1.79], ["Te", 1.79, 1.76, 1.71], ["Te", -1.81, -1.73, 1.73], ["Mg", 3.26, -3.22, -0.03], ["Mg", -3.26, 3.25, -0.04], ["Cd", 0.0, -3.27, 3.26], ["Mg", 3.27, 0.02, 3.26], ["Mg", -3.28, -3.26, -0.03], ["Cd", -0.01, 3.29, 3.25], ["Mg", -3.28, 0.02, 3.27], ["Mg", 3.28, 3.3, -0.03], ["Mg", -3.27, 0.02, -3.32], ["Cd", 0.0, -3.26, -3.33], ["Mg", 3.29, 0.03, -3.32], ["Cd", 0.03, 3.3, -3.33]]}}}, "notes": {"on all the methods": ["Charges from +2 to −2 were calculated, in a supercell of 48 atoms whose images lie 11.2 Å apart. There, at one mean-value k-point, away from Γ, VASP relaxed 63 defect structures with PBEsol, and then, with r²SCAN+rVV10, the best at each charge that the defect held. A relaxation stops, often at its first step in the second functional, once it is predicted to gain under 4 meV more in the first or 8 meV in the second (16 after its first step), and that gain is counted. One that runs out of steps may have up to 50 meV left. The size correction (after Kumagai and Oba) uses a static permittivity of 7.9. Of the structures in PBEsol, 36 began from random distortions, at charges of +2, +1, 0, −1 and −2. Where PBEsol left other forms near the best there, the lowest few were relaxed in r²SCAN+rVV10 too. Last, seven in PBEsol began from the best structure of a nearby charge. That stage found no clearly lower state that is counted.", "Only the nearest neighbours are listed, so longer bonds may be left out.", "Every value leaves out spin–orbit coupling, which in r²SCAN+rVV10 narrows the host's gap by 0.26 eV (11%).", "The host was relaxed with its symmetry kept. On a coarser k-mesh that both codes took, VASP's gap with the supercell's PAW files differs from our DFT code's in HSE06 by −0.081 eV (−3.0%), and in DD-RSH-CAM by −0.085 eV (−2.5%). The conduction-band bottom is set by our DFT code's gap, so depths below it from VASP's cells would change by as much against VASP's own.", "DD-RSH-CAM's share of exact exchange comes from the electronic permittivity in r²SCAN, and wasn't made self-consistent. Fitted to the screening in the random-phase approximation on r²SCAN's bands, its inverse range is 1.11 Å⁻¹.", "The search can still miss a lower structure. In 91 settled defects of a random sample, twelve further random starting structures at each charge that they held lowered the least energy at some Fermi level by over 0.1 eV in 11, in r²SCAN's first supercell. The median of those falls was 0.4 eV (17% of the gap), and the largest 1.9 eV. Counting unstable charges too, 27 of 424 states fell by over 0.1 eV. This record's values include no such further random structures.", "To scale any error here, 0.1 eV is 3.6% of this crystal's gap in HSE06. The tests and other runs of ours that the methods' notes cite mostly used earlier builds of the programs."], "on r²SCAN+rVV10": ["Aligned by the mean electrostatic potential, HSE06's valence-band top lies 0.29 eV below r²SCAN+rVV10's, and its conduction-band bottom 0.06 eV above r²SCAN+rVV10's, whose gap is 2.40 eV with the supercell's settings. Unless it is said below, a deep level stays put while those edges move, so its depth changes by that edge's shift.", "With r²SCAN+rVV10, VASP also relaxed the states that are stable or nearly so in a larger supercell, of 96 atoms whose images lie 15.8 Å apart, and corrected them likewise. That changed their energies by −0.03 eV at +2, −0.03 eV at +1, −0.02 eV at 0, −0.01 eV at −1 and +0.08 eV at −2. The results include those changes, while the structures and the relaxation that follows a capture are the first cell's. Any other charge takes the change of the nearest one that was repeated. Counting from the valence-band top, the first cell alone gave (+2/+1) at 0.85 eV; (+1/0) at 1.33 eV.", "No negative state was found to be stable in the gap (though the crossing (0/−1) lies only 0.15 eV inside the conduction band).", "At a charge of +2, it has 4 Te at 2.80 Å, where Mg had 4 Te at 2.79 Å. At a charge of +1, with one unpaired electron and 90% of the atoms' spin on one Sn and four Te, it has 4 Te at 2.92 Å, where Mg had 4 Te at 2.79 Å. At a charge of 0, it has 4 Te at 3.04 Å, where Mg had 4 Te at 2.79 Å.", "At a charge of −2 it or the atoms near it can rearrange, but the best such structure that was found misses being stable by 0.25 eV where it comes nearest: it has 1 Cd at 2.79 Å and 3 Te at 3.08 to 3.14 Å, where Mg had 4 Te at 2.79 Å (of which 1 Te is now 3.47 Å away), and lies 0.7 Å off the site, and one Cd atom has moved 1.6 Å towards the defect's site.", "These energies put the crystal 1 meV per atom above its competing phases of other formulas, which is within the functional's error, so it is taken as level with them, which narrows the chemical potentials' range or fixes them.", "Of that relaxation, 0.09 eV is the correction for the cell's size, mostly for the ions' polarisation beyond it. The motion and its forces are only those within the cell. By the forces that set off that motion, the phonons' mean energy is 19 meV, and so the Huang–Rhys factor is 19. That makes the band 0.20 eV wide at half its height in the cold, and 0.33 eV at 300 K. The two states' parabolas cross 0.77 eV up, which is the classical barrier to capture without light. Any error in HSE06's gap passes into these energies. Stiff modes rule the phonons' mean energy, so the Huang–Rhys factor is a lower bound. In our tests of an earlier version of this method in GaN, emission peaks were 0.15 to 0.9 eV too low, or 4 to 26% of its gap.", "With the Fermi level less than 0.56 eV above the valence-band top its energy is below zero, so it would form until it had pushed the Fermi level back.", "HSE06 often makes so wide a gap too narrow, by a few tenths of an eV or, in the widest, by over 2 eV, so levels may lie further from one edge or both than is given, and one just inside the true gap may be missed. The edges' error also passes into the formation energies of charged states, and of those with a shallow or localised carrier.", "The chemical potentials rest on energies at 0 K in r²SCAN+rVV10, by our DFT code, of the elements, the host and any competing phases, each relaxed within its symmetry and searched for lower magnetic states in small cells. Those phases were picked from lists of known and predicted crystals by earlier calculations and learned potentials' estimates, so one may have been missed. Unmeasured cells that seem to be only the host with a little of the guest weren't counted.", "The formation energy depends only on the difference between the two chemical potentials, and other pairs may give the same."], "on HSE06": ["Our DFT code then relaxed the perfect cell and five of the defect's structures in HSE06, on the same lattice but without dispersion forces. The perfect cell's atoms hardly moved. The valence-band top and the gap of 2.75 eV are HSE06's by our DFT code for the crystal's own cell, whose atoms were relaxed likewise, but on a k-mesh and with its symmetry kept. That hardly changed the gap.", "At each structure's end our DFT code searched for a lower electronic state, with the net spin free. The atoms were held in that search, so it can miss a state that is lower only once they have moved. For the states that count it found none more than 0.03 eV lower.", "With r²SCAN+rVV10, VASP also relaxed the states that are stable or nearly so in a larger supercell, of 96 atoms whose images lie 15.8 Å apart, and corrected them likewise. That changed their energies by −0.03 eV at +2, −0.03 eV at +1, −0.02 eV at 0, −0.01 eV at −1 and +0.08 eV at −2. HSE06 wasn't run in that cell, and its energies at those charges are given the same changes. Any other charge takes the change of the nearest one that was repeated.", "As the Fermi level rises through the gap, the defect's charge goes from +2 to +1, then 0. (+2/+1) lies 0.92 eV above the valence-band top and 1.83 eV below the conduction-band bottom. (+1/0) lies 1.28 eV above the valence-band top and 1.47 eV below the conduction-band bottom. No negative state was found to be stable in the gap (though the crossing (0/−1) lies only 0.19 eV inside the conduction band).", "Counting from the valence-band top, the study from r²SCAN+rVV10's energies, in the same gap, has (+2/+1) at 0.86 eV; (+1/0) at 1.34 eV.", "At a charge of +2, it has 4 Te at 2.77 Å, where Mg had 4 Te at 2.79 Å. At a charge of +1, with one unpaired electron and 81% of the atoms' spin on four Te and one Sn, it has 4 Te at 2.92 Å, where Mg had 4 Te at 2.79 Å. At a charge of 0, it has 4 Te at 3.06 Å, where Mg had 4 Te at 2.79 Å.", "At a charge of −2 it can rearrange, but the best such structure that was found misses being stable by 0.29 eV where it comes nearest: it has 1 Cd at 2.81 Å and 3 Te at 3.05 to 3.14 Å, where Mg had 4 Te at 2.79 Å (of which 1 Te is now 3.49 Å away), and lies 0.7 Å off the site, and one Cd atom has moved 1.6 Å towards the defect's site.", "The defect's own relaxation in HSE06 gained 0.01 eV at +2, 0.00 eV at +1, 0.00 eV at 0, 0.01 eV at −1 and 0.01 eV at −2.", "At a charge of +1 the defect can capture an electron from the conduction-band bottom, which frees 1.47 eV. The atoms then move, by 4.2 amu^½ Å in mass-weighted distance, and give 0.36 eV to phonons, so the emission peaks at 1.11 eV. Of that relaxation, 0.09 eV is the correction for the cell's size, mostly for the ions' polarisation beyond it. The motion and its forces are only those within the cell. By the forces that set off that motion, the phonons' mean energy is 19 meV, and so the Huang–Rhys factor is 18. That makes the band 0.20 eV wide at half its height in the cold, and 0.33 eV at 300 K. The two states' parabolas cross 0.87 eV up, which is the classical barrier to capture without light. Any error in HSE06's gap passes into these energies. Stiff modes rule the phonons' mean energy, so the Huang–Rhys factor is a lower bound. This hybrid's light, as it's calculated here, wasn't checked against measurement.", "HSE06 often makes so wide a gap too narrow, by a few tenths of an eV or, in the widest, by over 2 eV, so levels may lie further from one edge or both than is given, and one just inside the true gap may be missed."], "on DD-RSH-CAM": ["Our DFT code then relaxed the perfect cell and five of the defect's structures in DD-RSH-CAM, on the same lattice but without dispersion forces. The perfect cell's atoms moved by up to 0.01 Å, which gained 0.00 eV, and the defect's structures were given the same moves beforehand. The valence-band top and the gap of 3.36 eV are DD-RSH-CAM's by our DFT code for the crystal's own cell, whose atoms were relaxed likewise, but on a k-mesh and with its symmetry kept. That narrowed the gap by 0.01 eV. DD-RSH-CAM's share of exact exchange falls from 100% at short range to 18% at long range, which is the inverse of the crystal's electronic permittivity, and is half way between at 0.4 Å.", "At each structure's end our DFT code searched for a lower electronic state, with the net spin free. The atoms were held in that search, so it can miss a state that is lower only once they have moved. For the states that count it found none more than 0.03 eV lower.", "With r²SCAN+rVV10, VASP also relaxed the states that are stable or nearly so in a larger supercell, of 96 atoms whose images lie 15.8 Å apart, and corrected them likewise. That changed their energies by −0.03 eV at +2, −0.03 eV at +1, −0.02 eV at 0, −0.01 eV at −1 and +0.08 eV at −2. DD-RSH-CAM wasn't run in that cell, and its energies at those charges are given the same changes. Any other charge takes the change of the nearest one that was repeated.", "As the Fermi level rises through the gap, the defect's charge goes from +2 to +1, then 0, then −1, then −2. (+2/+1) lies 1.28 eV above the valence-band top and 2.08 eV below the conduction-band bottom. (+1/0) lies 1.62 eV above the valence-band top and 1.73 eV below the conduction-band bottom. (0/−1) lies 3.26 eV above the valence-band top and 0.10 eV below the conduction-band bottom. (−1/−2) lies 3.26 eV above the valence-band top and 0.09 eV below the conduction-band bottom.", "Counting from the valence-band top, the study from r²SCAN+rVV10's energies, in HSE06's gap of 2.8 eV, has (+2/+1) at 0.86 eV; (+1/0) at 1.34 eV.", "At a charge of +2, it has 4 Te at 2.76 Å, where Mg had 4 Te at 2.78 Å. At a charge of +1, with one unpaired electron and 82% of the atoms' spin on four Te and one Sn, it has 4 Te at 2.92 Å, where Mg had 4 Te at 2.78 Å. At a charge of 0, it has 4 Te at 3.07 Å, where Mg had 4 Te at 2.78 Å. At a charge of −1, with one unpaired electron and 53% of the atoms' spin on one Sn, it has 4 Te at 3.02 to 3.66 Å and 2 Mg at 3.58 to 3.63 Å, where Mg had 4 Te at 2.78 Å, and lies 1.1 Å off the site. At a charge of −2, it has 1 Cd at 2.83 Å and 3 Te at 3.05 to 3.15 Å, where Mg had 4 Te at 2.78 Å (of which 1 Te is now 3.51 Å away), and lies 0.7 Å off the site, and one Cd atom has moved 1.6 Å towards the defect's site.", "The defect's own relaxation in DD-RSH-CAM gained 0.01 eV at +2, 0.00 eV at +1, 0.00 eV at 0, 0.01 eV at −1 and 0.02 eV at −2.", "At a charge of +1 the defect can capture an electron from the conduction-band bottom, which frees 1.73 eV. The atoms then move, by 4.4 amu^½ Å in mass-weighted distance, and give 0.38 eV to phonons, so the emission peaks at 1.36 eV. Of that relaxation, 0.09 eV is the correction for the cell's size, mostly for the ions' polarisation beyond it. The motion and its forces are only those within the cell. By the forces that set off that motion, the phonons' mean energy is 19 meV, and so the Huang–Rhys factor is 19. That makes the band 0.20 eV wide at half its height in the cold, and 0.34 eV at 300 K. The two states' parabolas cross 1.2 eV up, which is the classical barrier to capture without light. Any error in DD-RSH-CAM's gap passes into these energies. Stiff modes rule the phonons' mean energy, so the Huang–Rhys factor is a lower bound. This hybrid's light, as it's calculated here, wasn't checked against measurement.", "That near the conduction-band bottom, and at so high a charge, (−1/−2) may not lie in the gap at all, given the error of the correction for the cell's size.", "The charge −1 is stable by only 0.01 eV, which is within this method's error, so it may not be stable at all."]}, "run_times": ["HSE06 single point, with a search for lower states, in our DFT code, 2 runs (48 atoms): 154 to 160 s each on 8 vCPUs (AMD EPYC, Intel Xeon).", "HSE06 relaxation, with a search for lower states, in our DFT code, 6 runs (48 atoms): 78 to 742 s each on 8 vCPUs (AMD EPYC, Intel Xeon).", "HSE06 band edges of the host in our DFT code (8 atoms): 6 s on 16 vCPUs (AMD EPYC).", "HSE06 relaxation of the host's own cell in our DFT code (8 atoms): 12 s on 8 vCPUs (Intel Xeon).", "HSE06 band edges of the host in our DFT code (8 atoms): 13 s on 8 vCPUs (Intel Xeon).", "DD-RSH-CAM single point, with a search for lower states, in our DFT code, 2 runs (48 atoms): 159 to 216 s each on 8 vCPUs (AMD EPYC, Intel Xeon).", "DD-RSH-CAM relaxation, with a search for lower states, in our DFT code, 6 runs (48 atoms): 153 to 639 s each on 8 vCPUs (AMD EPYC, Intel Xeon).", "DD-RSH-CAM band edges of the host in our DFT code (8 atoms): 9 s on 16 vCPUs (AMD EPYC).", "DD-RSH-CAM relaxation of the host's own cell in our DFT code (8 atoms): 51 s on 8 vCPUs (Intel Xeon).", "DD-RSH-CAM band edges of the host in our DFT code (8 atoms): 52 s on 8 vCPUs (Intel Xeon).", "HSE06 single point of a reference in our DFT code, 2 runs (2 atoms): 12 to 17 s each on 8 vCPUs (AMD EPYC).", "r²SCAN+rVV10 single point, with a search for lower states, in our DFT code, 4 runs (48 atoms): 67 to 209 s each on 8 vCPUs (Intel Xeon).", "r²SCAN+rVV10 single point of a reference in our DFT code, 2 runs (2 atoms): 4 to 8 s each on 8 vCPUs (AMD EPYC).", "G₀W₀ of the host in our DFT code (8 atoms): 9 s on 16 vCPUs (AMD EPYC).", "G₀W₀ of a doped supercell in our DFT code, 2 runs (48 atoms): 87 to 324 s each on 16 vCPUs (AMD EPYC)."]}